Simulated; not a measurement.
{"formula": "Zr6CoPd", "space_group": "I4/mmm", "property": "electric field gradients and quadrupole couplings", "method": {"name": "r²SCAN", "program": "our DFT code", "known_error": "In our tests on 74 crystals, none a known magnet or with a U, 83 quadrupole couplings lay typically 10% from the measured ones, but small ones can be far off, and in four salts with nearly degenerate d orbitals Fe's Mössbauer splittings were mostly 1.6 to 3 times too large."}, "notes": ["The gradients are for atoms at rest. Vzz is the tensor's principal value of largest size. A coupling is the size of eQVzz/h, for the isotope's tabulated quadrupole moment Q (Stone, IAEA, INDC(NDS)-0833, 2021). A site's number counts its element's sites in the structure's order.", "The gradient at Pd is what is left of large parts that cancel. In our repeats of gradients over 0.3 × 10²¹ V/m² that passed our other checks, our DFT code's and VASP's sizes differed by over a quarter at 3 of 36 sites of Pd and 12 of 55 of Pt.", "The gradients are those of the magnetic state, whose order, uneven filling of the orbitals or slight distortion can give a site a gradient or an asymmetry that the structure's symmetry forbids. Where it makes a site's atoms differ, the largest is given. An NQR line leaves out the hyperfine field of that order, which would split it.", "The remaining notes are on the crystal's structure and ground state.", "r²SCAN puts the magnetic metals Cr, Fe and Co too low in energy beside many of their compounds, so one that has been made can seem unstable, most of all where that element is among its competing phases.", "r²SCAN can give a metal moments that are too large, or that the real one lacks, and can choose the wrong order."], "caution": "Some of these results are doubtful; see the notes after them.", "values": {"sites": {"Zr1": {"Vzz_1e21_V_per_m2": 2.18, "asymmetry": 0.0, "isotope": "91Zr", "quadrupole_coupling_size_MHz": 9.29, "highest_NQR_line_MHz": 2.79}, "Zr2": {"Vzz_1e21_V_per_m2": -1.32, "asymmetry": 0.96, "isotope": "91Zr", "quadrupole_coupling_size_MHz": 5.63, "highest_NQR_line_MHz": 1.5}, "Co": {"Vzz_1e21_V_per_m2": -3.84, "asymmetry": 0.0, "Vzz_axis": "along c", "isotope": "59Co", "quadrupole_coupling_size_MHz": 39.0, "highest_NQR_line_MHz": 8.35}, "Pd": {"Vzz_1e21_V_per_m2": -1.32, "asymmetry": 0.0, "isotope": "105Pd", "quadrupole_coupling_size_MHz": 21.0, "highest_NQR_line_MHz": 6.3}}}, "structure": {"cell": {"a": 4.612, "c": 15.321}, "sites": [["Zr", "4e", 0, 0, 0.2483], ["Zr", "8g", 0, 0.5, 0.1092], ["Co", "2a", 0, 0, 0], ["Pd", "2b", 0, 0, 0.5]], "relaxed_in": "r²SCAN", "starting_structure": "a calculated one from the Alexandria database"}, "ground_state": {"method": "r²SCAN", "program": "our DFT code", "energy_above_hull_meV_per_atom": 50, "magnetic_order": "ferromagnetic"}, "notes_on_the_results": {"notes": ["By Löwdin's projections, Co's d orbitals hold 7.77 electrons, and dxy + dx²−y² − (dxz + dyz)/2 − dz² is −0.05, with z along the axis of Vzz. These counts move charge from anions to cations, so they compare only between sites with like neighbours, and to about 0.03 electron. A positive imbalance makes Vzz more positive, but uneven p orbitals, which aren't counted, often outweigh it.", "At Zr1, Zr2 and Pd, a coarser mesh of k-points may change the gradient by up to a quarter, or by 0.04 × 10²¹ V/m² where it is small.", "Where the asymmetry is near 1, Vzz's sign and axis say little."]}, "run_times": {"this_property": ["Our DFT code, r²SCAN single point with electric field gradients, 2 runs (8 atoms, spin-polarised): 57 s (1,125 k-points) and 94 s (2,700 k-points) on 16 vCPUs.", "Our DFT code, r²SCAN single point (8 atoms, 576 k-points, spin-polarised): 81 s on 4 vCPUs (AMD EPYC).", "Together these used 46 vCPU-minutes."]}}